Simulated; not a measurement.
{"formula": "Au2HfAl", "space_group": "P6_3/mmc", "property": "Mössbauer parameters", "of": {"nucleus": "197Au"}, "method": {"name": "r²SCAN", "program": "dft", "known_error": "Those of linear gold(I) were 11 to 38% too small, and those of square-planar gold(III) up to 1.9 mm/s off, most of all where the measured one is near zero."}, "notes": ["Spin–orbit coupling is left out, which can move the gradients at and beside Au and Hf. In our tests it moved some heavy elements' by next to nothing, and Bi's in Bi₂Se₃ by over half.", "The line was fitted to shifts from −1.47 to +2.45 mm/s, so one outside that range may be further off."], "structure": {"cell": {"a": 4.414, "c": 8.628}, "sites": [["Au", "4f", "1/3", "2/3", 0.5893], ["Hf", "2c", "1/3", "2/3", 0.25], ["Al", "2a", 0, 0, 0]], "relaxed_in": "r²SCAN", "starting_structure": "a calculated one from the Alexandria database"}, "values": {"sites": {"Au": {"isomer_shift_mm_per_s": null, "quadrupole_splitting_mm_per_s": 0.12, "Vzz_1e21_V_per_m2": 1.16, "asymmetry": 0, "Vzz_axis": "along c (along its bonds to Au and Hf)"}}}, "ground_state": {"method": "r²SCAN", "program": "dft", "energy_above_hull_meV_per_atom": 54, "magnetic_order": "none"}, "notes_on_the_results": {"notes": ["The parameters are for atoms at rest. Velocities are for the γ ray of 77.3 keV. The splitting has the sign of eQVzz, for the ground level's tabulated quadrupole moment Q of +547 mb (Stone, IAEA, INDC(NDS)-0833, 2021).", "At Au the isomer shift comes out as +3.86 mm/s.", "By Löwdin's projections in the DFT code, Au's d orbitals hold 9.53 electrons, and dxy + dx²−y² − (dxz + dyz)/2 − dz² is +0.01, with z along the axis of Vzz. These counts move charge from anions to cations, so they compare only between sites with like neighbours, and to about 0.03 electron. A positive imbalance makes Vzz more positive, but uneven p orbitals, which aren't counted, often outweigh it.", "The isomer shift is against a source in Pt, from the density at the nucleus by a straight line that is fitted to the measured shifts of 12 sites. It misses those by nearly a fifth of their range, so the shift isn't given as a value."]}, "run_times": {"this_property": ["r²SCAN single point with electric field gradients (8 atoms, 3,610 k-points): 91 s on 4 vCPUs (Intel Xeon).", "r²SCAN single point with electric field gradients on a coarser k-mesh as a check (8 atoms, 1,800 k-points): 43 s on 4 vCPUs (Intel Xeon).", "r²SCAN single point (8 atoms, 726 k-points): 26 s on 4 vCPUs (Intel Xeon).", "Together these used 11 vCPU-minutes."]}}